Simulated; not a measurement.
{"formula": "YFe(AsO4)2", "space_group": "I-4m2", "property": "phonon spectrum", "method": {"name": "harmonic phonons by finite displacements in r²SCAN+U", "program": "Our DFT code for the forces and phonopy 4.13 for the interpolation, with our own scripts for the force constants and sums", "known_error": "In our tests of r²SCAN, 11 of 136 crystals with a measured structure had an imaginary mode, and in 7 crystals whose lowest mode was at 20i to 73i cm⁻¹, VASP's lay within 9 cm⁻¹ of it."}, "notes": ["Its magnetic state has less symmetry than its space group, as has any distortion that comes with it, which can split modes, and where it makes two kinds of one named point, the softer is listed.", "The LO–TO splitting is from Born charges and ε∞ found by perturbation theory in our DFT code with PBEsol+U, on the crystal as relaxed in PBEsol+U, with a U of 3.5 eV on Fe, so the longitudinal modes and the highest frequency are less sure than the rest.", "The optical frequencies at Γ are without the shift of the longitudinal modes.", "The zone's boundary is listed only where a wave doubles the cell.", "A negative frequency is an imaginary one.", "Wavevectors q are in the reciprocal axes of the conventional cell.", "The remaining notes are on the crystal's structure and ground state.", "In our tests on oxides, the gap in r²SCAN with a U missed measured ones by 0.5 eV on average, and was about as often too wide as too narrow.", "r²SCAN+U can choose the wrong magnetic order, or give one to a crystal that really has none."], "caution": "Some of these results are doubtful; see the notes after them.", "values": {"has_imaginary_modes": true, "most_imaginary_frequency_cm-1": -17, "most_imaginary_at": "q = (1/2, 1/2, 1/2)", "highest_frequency_cm-1": 968, "optical_frequencies_at_gamma_cm-1": [74, 96, 107, 108, 137, 137, 159, 159, 200, 205, 207, 262, 262, 303, 305, 305, 313, 313, 339, 387, 434, 434, 438, 487, 514, 748, 748, 793, 824, 841, 841, 927, 930], "highest_longitudinal_frequency_at_gamma_cm-1": 959, "frequencies_at_zone_boundary_cm-1": {"q = (1/2, 0, 1/2)": [54, 68, 108, 116, 121, 138, 143, 160, 168, 192, 204, 213, 230, 237, 244, 253, 272, 284, 290, 311, 343, 346, 394, 419, 423, 459, 500, 527, 750, 766, 807, 823, 841, 871, 922, 958], "q = (0, 0, 1)": [67, 67, 91, 106, 106, 133, 139, 139, 174, 174, 195, 195, 210, 240, 271, 271, 277, 277, 281, 304, 321, 321, 428, 442, 442, 450, 465, 511, 748, 748, 815, 845, 845, 851, 922, 958], "q = (1/2, 1/2, 0)": [69, 87, 105, 114, 148, 150, 152, 157, 172, 177, 193, 198, 209, 214, 217, 238, 264, 287, 296, 307, 336, 387, 390, 425, 442, 465, 473, 517, 740, 796, 820, 831, 850, 898, 923, 924]}, "dispersion_cm-1": {"(ζ, 0, 0)": {"ζ = 0": [0, 0, 0, 74, 96, 107, 127, 137, 137, 159, 200, 205, 207, 208, 262, 277, 303, 305, 308, 313, 339, 363, 387, 434, 437, 438, 487, 514, 748, 793, 807, 824, 841, 881, 927, 930], "ζ = 1/2*": [49, 75, 87, 100, 120, 139, 143, 149, 167, 168, 192, 202, 212, 218, 224, 266, 267, 296, 304, 309, 324, 358, 414, 427, 440, 461, 475, 515, 749, 770, 820, 838, 843, 877, 923, 942], "ζ = 1": [67, 67, 91, 106, 106, 133, 139, 139, 174, 174, 195, 195, 210, 240, 271, 271, 277, 277, 281, 304, 321, 321, 428, 442, 442, 450, 465, 511, 748, 748, 815, 845, 845, 851, 922, 958]}, "(ζ, ζ, 0)": {"ζ = 0": [0, 0, 0, 74, 96, 107, 127, 137, 137, 159, 200, 205, 207, 208, 262, 277, 303, 305, 308, 313, 339, 363, 387, 434, 437, 438, 487, 514, 748, 793, 807, 824, 841, 881, 927, 930], "ζ = 1/4*": [59, 67, 77, 94, 100, 131, 140, 145, 158, 172, 188, 200, 202, 214, 245, 260, 288, 292, 305, 323, 325, 374, 406, 410, 438, 463, 478, 515, 743, 794, 816, 824, 846, 889, 926, 928], "ζ = 1/2": [69, 87, 105, 114, 148, 150, 152, 157, 172, 177, 193, 198, 209, 214, 217, 238, 264, 287, 296, 307, 336, 387, 390, 425, 442, 465, 473, 517, 740, 796, 820, 831, 850, 898, 923, 924]}, "(0, 0, ζ)": {"ζ = 0": [0, 0, 0, 74, 107, 108, 137, 137, 158, 159, 159, 205, 207, 242, 262, 262, 305, 305, 313, 313, 339, 339, 387, 434, 434, 487, 493, 523, 748, 748, 824, 831, 841, 841, 930, 959], "ζ = 1/2*": [47, 47, 109, 110, 113, 127, 128, 162, 168, 168, 180, 215, 223, 230, 264, 264, 271, 297, 297, 317, 339, 339, 396, 421, 421, 462, 498, 528, 748, 748, 815, 829, 841, 841, 925, 968], "ζ = 1": [67, 67, 91, 106, 106, 133, 139, 139, 174, 174, 195, 195, 210, 240, 271, 271, 277, 277, 281, 304, 321, 321, 428, 442, 442, 450, 465, 511, 748, 748, 815, 845, 845, 851, 922, 958]}}, "density_of_states": {"bin_width_cm-1": 50, "percent_of_modes": [1, 7, 12, 12, 10, 11, 8, 3, 7, 5, 3, 0, 0, 0, 3, 3, 8, 3, 4, 1], "percent_imaginary": 0.1}, "mean_frequency_cm-1": null, "zero_point_energy_meV_per_atom": null, "vibrational_entropy_J_per_K_mol_atoms": null, "isochoric_heat_capacity_J_per_K_mol_atoms": null}, "structure": {"cell": {"a": 6.857, "c": 6.149}, "sites": [["Y", "2a", 0, 0, 0], ["Fe", "2c", 0, 0.5, 0.25], ["As", "2b", 0, 0, 0.5], ["As", "2d", 0, 0.5, 0.75], ["O", "8i", 0.1902, 0, 0.6765], ["O", "8i", 0.3214, 0, 0.0631]], "relaxed_in": "r²SCAN+U (U = 2.5 eV on Fe)", "starting_structure": "a calculated one from the Alexandria database"}, "ground_state": {"method": "r²SCAN+U", "program": "our DFT code", "energy_above_hull_meV_per_atom": 95, "magnetic_order": "antiferromagnetic"}, "notes_on_the_results": {"notes": ["The force constants are from frozen waves at 5 distinct wavevectors, on a superlattice that is at least 11 Å across. One more wave was calculated, where the interpolation was imaginary.", "There are imaginary modes at 1 of the 6 wavevectors that were calculated. The lowest calculated mode is 17i cm⁻¹ at q = (1/2, 1/2, 1/2). It has 53% of its kinetic energy on O and 46% on As. So the crystal would probably distort at 0 K, unless zero-point motion prevents it. Heat can make such a structure stable, which harmonic phonons can't show. The interpolation between the waves goes down to 41i cm⁻¹, which may be its own error.", "At q = (1/2, 1/2, 1/2) it gave 41i, and a frozen wave 17i.", "The sums over the modes don't count as values, since they need every mode to be real. With every imaginary mode taken as a real one of the same size, the sums over the zone give a mean frequency of 387 cm⁻¹, a zero-point energy of 71.9 meV per atom, and at 298 K an entropy of 20.1 and a heat capacity of 18.4 J/(K·mol of atoms). The lowest gap in the spectrum runs from 530 to 740 cm⁻¹.", "The forces are those of its calculated antiferromagnetic order at 0 K.", "The dispersion's lines are in the reciprocal axes of the conventional cell, and run from Γ up to the wave that doubles the primitive cell. A point with * is interpolated, which is least sure for the lowest branches, and can make a real mode imaginary. At ζ = 0 the longitudinal modes have their shift for that direction. The moments make some equivalent directions unlike. Each line is only one of those, and its indices don't say which. Here the interpolation may well make the lowest modes too soft."]}, "run_times": {"this_property": ["Our DFT code, r²SCAN+U single point, 97 runs (spin-polarised): from 24 s (24 atoms, 108 k-points) to 8.0 min (96 atoms, 36 k-points) on 16 vCPUs, summing to 2.5 h.", "Our DFT code, PBEsol+U single point (24 atoms, 32 k-points, spin-polarised): 23 s on 4 vCPUs (Intel Xeon).", "Our DFT code, PBEsol+U single point (24 atoms, 144 k-points, spin-polarised): 24 s on 16 vCPUs (Intel Xeon).", "Our DFT code, PBEsol+U relaxation (24 atoms, 32 k-points, spin-polarised, 6 steps): 17 s on 16 vCPUs (Intel Xeon).", "Our DFT code, PBEsol+U single point with band energies, 2 runs (24 atoms, 144 k-points, spin-polarised): 35 s (bands at 18 k-points) and 68 s (bands at 58 k-points) on 16 vCPUs (Intel Xeon).", "Our DFT code, PBEsol+U DFPT permittivity and Born charges with their ground state (24 atoms, 48 k-points, further k-points of its own for the field's response, spin-polarised): 73 s on 16 vCPUs (Intel Xeon).", "phonopy, phonon spectrum and thermal properties from given force constants (12 atoms): 7 s on 4 vCPUs (Intel Xeon).", "phonopy, phonon density of states from given force constants (12 atoms): 2 s on 4 vCPUs (AMD EPYC).", "phonopy, phonon dispersion from given force constants (12 atoms): 2 s on 4 vCPUs (AMD EPYC).", "Together these used 41 vCPU-hours."]}}